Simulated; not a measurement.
{"material": "amorphous SiO₂/largely crystalline HfO₂ with an oxide layer of Sm, at 3.6×10¹⁴ cations/cm²", "family": "thinner and thicker dipole layers between amorphous silica and largely crystalline hafnia", "design": {"dopant": "Sm", "codopant": null, "share": 50, "cations": 4}, "added_cations_1e14_per_cm2": {"Sm": 3.63}, "method": "Learned potentials made this structure. NEP89 quenched the two films, and PET-MAD relaxed them, and then, with every mass set to 25 u, melted the middle of the stack at 5000 K, held it at 3200 K for 4.5 ps, cooled it to 1400 K in 9 ps and then to 100 K, and relaxed it. r²SCAN in our DFT code at 500 eV (PAW, Γ point, dipole correction) then relaxed it for up to 12 steps, towards 0.12 eV/Å. Atoms tagged 0 stayed where the potentials put them, and those tagged 2 moved as one body. The undoped stacks' and crystalline oxides' values were calculated beforehand in our DFT code, with the same PAW files. A threshold shift is the vacuum step of a blank, which is the same stack with a layer of HfO₂, less this stack's. The learned potential is poor for open 4f shells, so it melted Y in place of Sm, and only the DFT relaxation tells the two apart. There Sm is trivalent, with its 4f electrons held in the core, so their levels are left out of the gap. The blank's layer has as many cations as this one. What HSE06 adds to the blank is taken from a blank with eight. No cell was tested for whether bonds still join the silica to the hafnia.", "check_against_measurements": "At this dose the method failed its check. With La, Al and Y, mean shifts from the blank were 0.165 V off, where predicting no shift gives 0.166, though the three came out in the measured order. From the stack with no layer, which wasn't the check's zero, they were 0.05 V off. The measured values were interpolated or scaled from other doses, and the other elements and quantities are unchecked at this one. No measured shift was compared for Sm.", "limits": "There is no silicon channel, gate metal or fixed charge, and the layer was put at the interface by hand. The potentials have no explicit long-range electrostatics. PET-MAD's energies favour large dipoles more than r²SCAN's do, so it probably exaggerates differences between layers. The slab's free faces can set its gap. The melt's height is fixed by an assumed volume for each oxide, which the added thickness mostly repeats.", "note": "This is one small glass. Its step scatters from glass to glass by 0.6 to 1.2 V, depending on the layer, so only the mean of many is a prediction. A state's shares are as our DFT code divides it among the atoms, and another division would give other shares.", "caution": "Some of these results are doubtful; see the notes after them.", "zero_of_the_shifts": "The blank only adds HfO₂ to HfO₂, which should shift nothing, yet its vacuum step lies 0.21 ± 0.05 V from that of the stack with no layer, for an unknown cause. So the zero of these shifts is unsure by about that much, and those from the blank were mostly more negative than the measured ones.", "threshold_shift_of_all_cells_V": {"mean": -0.344, "standard_error": 0.074, "cells": 128, "mean_from_the_stack_with_no_layer": -0.13}, "r2SCAN": {"vacuum_step_hafnia_less_silica_eV": -0.902, "slab_gap_eV": 4.435, "highest_filled_state_shares": {"O": 0.94, "Si": 0.0, "Hf": 0.02, "Sm": 0.04}, "lowest_empty_state_shares": {"O": 0.39, "Si": 0.0, "Hf": 0.61, "Sm": 0.0}, "threshold_shift_V": -1.414, "largest_force_left_eV_per_angstrom": 0.832, "dopants": {"Sm": {"effective_coordination_number": 5.99, "oxygen_bond_angstrom": 2.335, "share_of_its_oxygens_on_Si": 0.05, "share_of_its_oxygens_on_Hf": 1.0}}, "Si_O_Si_bridges": 45, "oxygens_on_one_Si": 6, "O_O_bonds": 0}, "structure_from_the_learned_potentials": {"cell_angstrom": [10.5, 10.5, 28.0], "elements": "O O Si O Si O O O O O Si Si O O O O O O O Si O O Si O O O O O Si O O O O Si O Si O Si O O Si O O O Si O O O Si O Si Si Si Si Si O O O O O O O O O Si Si Si Si O Si O Si Hf O O O Hf Hf O O O O O O Hf Hf O O O O O O O O O O O O O O O Hf Hf O O Hf Hf O O Hf Hf O O O Hf O O Hf Hf Hf O Hf O O O O O Hf O O Hf Hf O Hf O O O O Hf Hf O O Hf Hf Sm O Sm O O O O O Sm Sm", "tags": "0001001101111000001110110011010100000101011001001011111111001111100000001122122121212221211112212222221121111222212211221121211222112111121211121111111111", "positions_angstrom": [[3.497, 2.172, 6.27], [4.709, 10.22, 8.597], [0.591, 2.062, 8.632], [7.435, 2.548, 9.401], [2.102, 1.363, 6.28], [1.678, 7.81, 5.172], [0.545, 2.248, 10.235], [3.109, 3.809, 11.1], [9.574, 1.588, 8.288], [8.552, 0.416, 10.475], [6.898, 4.026, 9.751], [9.321, 5.33, 11.387], [5.66, 3.914, 10.769], [1.025, 2.388, 5.615], [9.637, 4.157, 6.363], [4.038, 8.484, 5.824], [7.383, 0.137, 8.239], [5.687, 0.768, 6.43], [4.557, 8.573, 10.702], [4.406, 4.723, 11.419], [10.241, 6.051, 10.261], [10.448, 8.305, 8.905], [4.639, 0.96, 9.651], [8.041, 4.761, 10.604], [1.365, 6.654, 7.553], [8.922, 6.267, 7.984], [8.285, 7.79, 10.137], [2.305, 7.753, 9.823], [2.509, 8.99, 5.93], [9.241, 9.249, 12.316], [2.26, 10.498, 5.405], [3.242, 1.3, 10.414], [4.19, 7.248, 8.201], [8.236, 1.189, 9.107], [9.948, 6.637, 5.638], [6.011, 10.142, 7.572], [7.526, 5.428, 5.944], [3.892, 7.429, 9.813], [5.747, 3.474, 6.345], [4.752, 9.456, 13.27], [4.978, 2.168, 6.885], [8.783, 6.563, 12.368], [10.128, 4.075, 12.041], [4.911, 2.234, 8.528], [9.001, 5.64, 6.492], [7.424, 0.589, 12.941], [5.216, 6.1, 6.305], [1.629, 1.094, 7.829], [0.223, 2.574, 11.793], [0.963, 3.523, 7.992], [5.4, 9.438, 11.779], [9.456, 7.086, 9.263], [7.141, 1.417, 14.318], [3.026, 2.301, 11.69], [8.264, 8.01, 11.754], [4.249, 6.08, 10.596], [4.55, 4.816, 13.038], [1.63, 2.26, 12.507], [6.573, 4.87, 8.398], [2.074, 9.091, 7.483], [8.015, 8.638, 14.787], [5.574, 0.373, 10.906], [9.762, 1.475, 12.477], [4.115, 1.999, 12.835], [8.747, 0.305, 12.055], [6.244, 4.941, 6.791], [4.938, 7.596, 6.833], [1.471, 7.997, 8.478], [6.199, 8.6, 7.105], [1.042, 6.544, 5.954], [1.518, 5.007, 5.67], [0.704, 3.779, 6.39], [8.122, 0.945, 17.308], [4.64, 5.207, 19.216], [6.377, 6.529, 21.012], [9.877, 4.006, 20.822], [6.184, 3.965, 18.651], [8.126, 5.414, 21.304], [8.122, 9.293, 22.758], [9.539, 2.172, 17.869], [6.377, 4.004, 20.821], [10.023, 7.62, 16.771], [2.876, 6.528, 21.014], [6.32, 10.198, 17.053], [4.626, 5.414, 21.304], [1.125, 0.166, 21.29], [8.13, 6.854, 22.824], [8.118, 4.74, 18.978], [9.876, 1.285, 21.004], [2.941, 5.371, 17.122], [2.663, 7.947, 16.851], [10.099, 5.123, 17.135], [4.44, 2.675, 18.648], [4.624, 9.294, 22.762], [4.626, 6.853, 22.828], [4.582, 7.879, 18.637], [6.373, 9.257, 20.809], [4.624, 4.04, 22.774], [9.876, 6.531, 21.002], [4.624, 1.598, 22.819], [9.876, 9.26, 20.807], [6.377, 8.003, 22.395], [4.816, 3.187, 14.184], [4.655, 10.42, 19.111], [2.876, 9.254, 20.808], [6.156, 9.08, 15.13], [4.6, 6.724, 16.984], [1.192, 5.206, 19.178], [3.146, 0.05, 16.957], [1.125, 5.414, 21.303], [9.876, 8.002, 22.39], [1.127, 4.04, 22.775], [1.126, 1.597, 22.821], [5.787, 0.724, 14.972], [2.876, 8.003, 22.395], [2.875, 1.281, 21.003], [6.661, 2.334, 17.541], [4.803, 1.264, 17.203], [9.876, 2.747, 22.402], [6.376, 2.746, 22.401], [4.081, 2.672, 15.943], [1.205, 6.526, 17.416], [8.125, 4.04, 22.777], [1.448, 2.874, 18.129], [2.874, 4.004, 20.819], [1.006, 10.372, 15.129], [0.996, 7.834, 14.501], [4.624, 0.165, 21.289], [1.121, 6.853, 22.825], [6.376, 1.281, 21.006], [10.109, 3.876, 18.654], [2.95, 4.036, 18.685], [8.126, 1.598, 22.823], [2.898, 9.193, 18.612], [1.229, 10.429, 19.011], [6.774, 8.551, 12.053], [1.283, 7.79, 18.921], [1.124, 9.292, 22.761], [10.031, 8.951, 15.17], [8.126, 0.168, 21.289], [7.996, 10.401, 19.119], [6.453, 7.78, 16.854], [6.386, 8.932, 18.701], [2.876, 2.747, 22.399], [8.113, 6.318, 17.237], [8.368, 1.193, 15.317], [2.724, 8.999, 14.803], [4.621, 7.729, 15.22], [9.692, 10.14, 16.944], [6.751, 2.959, 14.069], [8.001, 7.683, 18.891], [6.088, 5.205, 17.05], [1.0, 1.002, 17.05], [9.858, 8.888, 18.714]]}, "structure_after_r2SCAN": {"cell_angstrom": [10.5, 10.5, 28.0], "elements": "O O Si O Si O O O O O Si Si O O O O O O O Si O O Si O O O O O Si O O O O Si O Si O Si O O Si O O O Si O O O Si O Si Si Si Si Si O O O O O O O O O Si Si Si Si O Si O Si Hf O O O Hf Hf O O O O O O Hf Hf O O O O O O O O O O O O O O O Hf Hf O O Hf Hf O O Hf Hf O O O Hf O O Hf Hf Hf O Hf O O O O O Hf O O Hf Hf O Hf O O O O Hf Hf O O Hf Hf Sm O Sm O O O O O Sm Sm", "tags": "0001001101111000001110110011010100000101011001001011111111001111100000001122122121212221211112212222221121111222212211221121211222112111121211121111111111", "positions_angstrom": [[3.497, 2.172, 6.27], [4.709, 10.22, 8.597], [0.591, 2.062, 8.632], [7.434, 2.538, 9.417], [2.102, 1.363, 6.28], [1.678, 7.81, 5.172], [0.637, 2.217, 10.221], [3.137, 3.819, 11.067], [9.574, 1.588, 8.288], [8.587, 0.36, 10.43], [6.924, 4.034, 9.75], [9.407, 5.276, 11.34], [5.668, 3.98, 10.73], [1.025, 2.388, 5.615], [9.637, 4.157, 6.363], [4.038, 8.484, 5.824], [7.383, 0.137, 8.239], [5.687, 0.768, 6.43], [4.766, 8.546, 10.658], [4.415, 4.767, 11.404], [10.3, 6.029, 10.21], [10.448, 8.305, 8.905], [4.692, 0.978, 9.636], [8.115, 4.741, 10.558], [1.365, 6.654, 7.553], [8.922, 6.267, 7.984], [8.324, 7.75, 10.184], [2.354, 7.892, 9.822], [2.509, 8.99, 5.93], [9.429, 9.238, 12.211], [2.26, 10.498, 5.405], [3.364, 1.27, 10.519], [4.19, 7.248, 8.201], [8.236, 1.189, 9.107], [9.948, 6.637, 5.638], [6.011, 10.142, 7.572], [7.526, 5.428, 5.944], [3.921, 7.469, 9.802], [5.747, 3.474, 6.345], [5.023, 9.718, 13.114], [4.978, 2.168, 6.885], [8.913, 6.489, 12.36], [10.217, 4.042, 12.002], [4.911, 2.234, 8.528], [9.001, 5.64, 6.492], [7.544, 0.506, 12.939], [5.216, 6.1, 6.305], [1.629, 1.094, 7.829], [0.321, 2.552, 11.771], [0.963, 3.523, 7.992], [5.612, 9.499, 11.648], [9.475, 7.07, 9.256], [7.33, 1.776, 13.978], [3.118, 2.346, 11.739], [8.418, 7.948, 11.798], [4.186, 6.119, 10.593], [4.572, 4.915, 13.003], [1.706, 2.276, 12.524], [6.573, 4.87, 8.398], [2.074, 9.091, 7.483], [8.482, 8.185, 14.37], [5.764, 0.4, 10.772], [9.871, 1.422, 12.395], [4.198, 2.16, 12.898], [8.85, 0.28, 11.99], [6.244, 4.941, 6.791], [4.938, 7.596, 6.833], [1.471, 7.997, 8.478], [6.199, 8.6, 7.105], [1.042, 6.544, 5.954], [1.518, 5.007, 5.67], [0.704, 3.779, 6.39], [8.625, 0.964, 16.684], [5.118, 5.216, 18.494], [6.897, 6.512, 20.369], [10.397, 3.989, 20.179], [6.696, 3.942, 18.069], [8.646, 5.397, 20.661], [8.642, 9.276, 22.115], [10.053, 2.13, 17.287], [6.897, 3.988, 20.178], [10.65, 7.561, 16.061], [3.396, 6.511, 20.371], [6.838, 10.135, 16.305], [5.146, 5.398, 20.661], [1.645, 0.149, 20.647], [8.65, 6.837, 22.181], [8.617, 4.71, 18.324], [10.396, 1.268, 20.361], [3.402, 5.28, 16.41], [3.207, 7.812, 16.27], [10.663, 5.027, 16.481], [5.006, 2.622, 18.294], [5.144, 9.277, 22.119], [5.146, 6.836, 22.184], [5.076, 7.86, 18.083], [6.893, 9.24, 20.166], [5.144, 4.023, 22.13], [10.396, 6.514, 20.359], [5.144, 1.581, 22.176], [10.396, 9.243, 20.164], [6.897, 7.986, 21.752], [5.011, 3.338, 14.195], [5.213, 10.378, 18.481], [3.396, 9.238, 20.165], [6.65, 8.824, 14.571], [5.056, 6.604, 16.478], [1.729, 5.165, 18.534], [3.68, -0.088, 16.342], [1.645, 5.397, 20.66], [10.396, 7.985, 21.746], [1.647, 4.023, 22.132], [1.646, 1.58, 22.178], [5.961, 1.426, 14.792], [3.396, 7.986, 21.752], [3.395, 1.264, 20.36], [7.123, 2.24, 17.152], [5.264, 1.194, 16.814], [10.396, 2.73, 21.759], [6.896, 2.73, 21.758], [4.066, 2.732, 15.963], [1.731, 6.415, 16.832], [8.645, 4.023, 22.134], [1.868, 2.776, 17.802], [3.394, 3.987, 20.176], [1.463, 10.249, 14.412], [1.41, 7.703, 13.675], [5.144, 0.148, 20.646], [1.641, 6.836, 22.182], [6.896, 1.264, 20.363], [10.612, 3.841, 18.058], [3.474, 3.867, 17.935], [8.646, 1.581, 22.18], [3.384, 9.101, 17.99], [1.736, 10.4, 18.33], [6.936, 8.551, 12.156], [1.809, 7.739, 18.308], [1.644, 9.276, 22.118], [10.528, 8.8, 14.437], [8.646, 0.151, 20.646], [8.472, 10.365, 18.471], [6.83, 7.699, 16.311], [6.888, 8.905, 18.056], [3.396, 2.73, 21.756], [8.61, 6.274, 16.355], [8.672, 1.746, 14.829], [3.204, 8.846, 14.236], [5.191, 7.481, 14.587], [10.078, 10.132, 16.117], [6.902, 3.225, 13.464], [8.493, 7.613, 18.145], [6.502, 5.022, 16.289], [1.562, 1.049, 16.336], [10.361, 8.874, 18.002]]}, "notes_on_the_results": {"known_limit": "Where our DFT code holds a lanthanide's 4f shell in the core, it uses pslibrary's PAW files with an added f projector. That projector was set by agreement with VASP, so a repeat in VASP isn't wholly independent. "}, "run_times": ["melt and quench of 2 cells with the learned potential PET-MAD, 64 runs (154 atoms): 2,962 to 6,970 s each on 4 vCPUs (AMD EPYC).", "r²SCAN relaxation in our DFT code, 128 runs (154 atoms): 125 to 928 s each on 16 vCPUs (AMD EPYC, Intel Xeon).", "HSE06 single point in our DFT code, 4 runs (154 atoms): 391 to 704 s each on 16 vCPUs (AMD EPYC, Intel Xeon)."]}